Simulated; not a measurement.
{"formula": "VF4", "space_group": "P2_1/c", "property": "shifts of the vibrations at Γ with pressure", "method": {"name": "harmonic modes at Γ, from force constants by displacements in r²SCAN+U+rVV10, in cells with 2% less and more volume, with the shape and atoms relaxed, in the same magnetic order", "program": "The DFT code, with our own scripts for the modes and their slopes", "known_error": "We haven't tested a magnet's slopes against measurement, but in 14 insulators without moments, half of 62 measured slopes, all under 10 cm⁻¹ per GPa, were met within 0.4."}, "notes": ["A Grüneisen parameter is −d ln ν/d ln V, and a slope is that times the frequency over the bulk modulus, both at zero pressure and 0 K.", "In our tests, two codes' Grüneisen parameters differed by up to 0.15 for lines above 170 cm⁻¹, and mostly by up to 0.4 for those from 90 to 150, and none under 90 was compared. For a line near 90 cm⁻¹ that pressure softens fast, they were −5.9 and −4.4.", "Polar modes are taken at their transverse frequencies.", "The cell's angles change too, so the axes' changes needn't add up to the volume's.", "The remaining notes are on the crystal's structure and ground state.", "In our tests on five chlorides and bromides, the gap in r²SCAN with a U was up to 1.5 eV too narrow. We have tested no fluoride, whose gap may be several eV too narrow.", "r²SCAN+U+rVV10 can choose the wrong magnetic order, or give one to a crystal that really has none.", "A U can give moments to a compound with one d electron that really has none, as it does the metal SrVO₃, and VO₂, whose ions really pair."], "values": {"highest_mode_slope_cm-1_per_GPa": 1.9, "highest_mode_gruneisen_parameter": 0.06, "least_gruneisen_parameter_of_modes_from_50_cm-1": 0.03, "modes": [{"frequency_cm-1": 68, "symmetry": "Au", "allowed_in": "infrared", "gruneisen_parameter": 2.9, "slope_cm-1_per_GPa": 7.8, "kinetic_energy_and_motion": "F 80%, V 20%"}, {"frequency_cm-1": 82, "symmetry": "Ag", "allowed_in": "Raman", "gruneisen_parameter": 3.2, "slope_cm-1_per_GPa": 10.3, "kinetic_energy_and_motion": "F 100%"}, {"frequency_cm-1": 84, "symmetry": "Bu", "allowed_in": "infrared", "gruneisen_parameter": 2.6, "slope_cm-1_per_GPa": 8.6, "kinetic_energy_and_motion": "F 72%, V 28%"}, {"frequency_cm-1": 130, "symmetry": "Bg", "allowed_in": "Raman", "gruneisen_parameter": 2.1, "slope_cm-1_per_GPa": 10.6, "kinetic_energy_and_motion": "F 100%"}, {"frequency_cm-1": 149, "symmetry": "Au", "allowed_in": "infrared", "gruneisen_parameter": 0.7, "slope_cm-1_per_GPa": 4.0, "kinetic_energy_and_motion": "F 95%"}, {"frequency_cm-1": 161, "symmetry": "Ag", "allowed_in": "Raman", "gruneisen_parameter": 1.3, "slope_cm-1_per_GPa": 8.3, "kinetic_energy_and_motion": "F 100%"}, {"frequency_cm-1": 164, "symmetry": "Au", "allowed_in": "infrared", "gruneisen_parameter": 0.2, "slope_cm-1_per_GPa": 1.6, "kinetic_energy_and_motion": "V 60%, F 40%"}, {"frequency_cm-1": 173, "symmetry": "Bu", "allowed_in": "infrared", "gruneisen_parameter": 0.85, "slope_cm-1_per_GPa": 5.8, "kinetic_energy_and_motion": "F 92%"}, {"frequency_cm-1": 204, "symmetry": "Bg", "allowed_in": "Raman", "gruneisen_parameter": 0.6, "slope_cm-1_per_GPa": 4.8, "kinetic_energy_and_motion": "F 100%"}, {"frequency_cm-1": 225, "symmetry": "Ag", "allowed_in": "Raman", "gruneisen_parameter": 1.11, "slope_cm-1_per_GPa": 9.8, "kinetic_energy_and_motion": "F 100%"}, {"frequency_cm-1": 238, "symmetry": "Au", "allowed_in": "infrared", "gruneisen_parameter": 0.3, "slope_cm-1_per_GPa": 2.8, "kinetic_energy_and_motion": "F 83%, V 17%"}, {"frequency_cm-1": 256, "symmetry": "Bu", "allowed_in": "infrared", "gruneisen_parameter": 0.38, "slope_cm-1_per_GPa": 3.8, "kinetic_energy_and_motion": "F 74%, V 26%"}, {"frequency_cm-1": 287, "symmetry": "Au", "allowed_in": "infrared", "gruneisen_parameter": 0.57, "slope_cm-1_per_GPa": 6.4, "kinetic_energy_and_motion": "F 75%, V 25%"}, {"frequency_cm-1": 294, "symmetry": "Bg", "allowed_in": "Raman", "gruneisen_parameter": 0.68, "slope_cm-1_per_GPa": 7.8, "kinetic_energy_and_motion": "F 100%"}, {"frequency_cm-1": 298, "symmetry": "Bu", "allowed_in": "infrared", "gruneisen_parameter": 0.16, "slope_cm-1_per_GPa": 1.9, "kinetic_energy_and_motion": "F 64%, V 36%"}, {"frequency_cm-1": 333, "symmetry": "Ag", "allowed_in": "Raman", "gruneisen_parameter": 0.47, "slope_cm-1_per_GPa": 6.1, "kinetic_energy_and_motion": "F 100%"}, {"frequency_cm-1": 344, "symmetry": "Bg", "allowed_in": "Raman", "gruneisen_parameter": 0.71, "slope_cm-1_per_GPa": 9.6, "kinetic_energy_and_motion": "F 100%"}, {"frequency_cm-1": 442, "symmetry": "Au", "allowed_in": "infrared", "gruneisen_parameter": 0.47, "slope_cm-1_per_GPa": 8.1, "kinetic_energy_and_motion": "V 78%, F 22%; stretches V–F"}, {"frequency_cm-1": 448, "symmetry": "Bu", "allowed_in": "infrared", "gruneisen_parameter": 0.39, "slope_cm-1_per_GPa": 6.9, "kinetic_energy_and_motion": "V 65%, F 35%; stretches V–F"}, {"frequency_cm-1": 470, "symmetry": "Bu", "allowed_in": "infrared", "gruneisen_parameter": 0.32, "slope_cm-1_per_GPa": 5.8, "kinetic_energy_and_motion": "F 86%; stretches V–F"}, {"frequency_cm-1": 472, "symmetry": "Au", "allowed_in": "infrared", "gruneisen_parameter": 0.28, "slope_cm-1_per_GPa": 5.1, "kinetic_energy_and_motion": "F 88%; stretches V–F"}, {"frequency_cm-1": 512, "symmetry": "Ag", "allowed_in": "Raman", "gruneisen_parameter": 0.19, "slope_cm-1_per_GPa": 3.8, "kinetic_energy_and_motion": "F 100%; stretches V–F"}, {"frequency_cm-1": 565, "symmetry": "Bg", "allowed_in": "Raman", "gruneisen_parameter": 0.03, "slope_cm-1_per_GPa": 0.7, "kinetic_energy_and_motion": "F 100%; stretches V–F"}, {"frequency_cm-1": 691, "symmetry": "Ag", "allowed_in": "Raman", "gruneisen_parameter": 0.12, "slope_cm-1_per_GPa": 3.4, "kinetic_energy_and_motion": "F 100%; stretches V–F"}, {"frequency_cm-1": 703, "symmetry": "Bg", "allowed_in": "Raman", "gruneisen_parameter": 0.11, "slope_cm-1_per_GPa": 3.1, "kinetic_energy_and_motion": "F 100%; stretches V–F"}, {"frequency_cm-1": 769, "symmetry": "Bu", "allowed_in": "infrared", "gruneisen_parameter": 0.04, "slope_cm-1_per_GPa": 1.3, "kinetic_energy_and_motion": "F 57%, V 43%; stretches V–F"}, {"frequency_cm-1": 772, "symmetry": "Au", "allowed_in": "infrared", "gruneisen_parameter": 0.06, "slope_cm-1_per_GPa": 1.9, "kinetic_energy_and_motion": "F 58%, V 42%; stretches V–F"}], "bulk_modulus_GPa": 25, "percent_change_of_axes_for_1_percent_of_volume": {"a": 0.53, "b": 0.37, "c": 0.08}}, "structure": {"cell": {"a": 5.201, "b": 4.931, "c": 5.333, "beta": 118.1}, "sites": [["V", "2a", 0, 0, 0], ["F", "4e", 0.1055, 0.1879, 0.3516], ["F", "4e", 0.3507, 0.625, 0.6357]], "relaxed_in": "r²SCAN+U+rVV10 (U = 1 eV on V)", "starting_structure": "a measured one from the Crystallography Open Database"}, "ground_state": {"method": "r²SCAN+U+rVV10", "program": "dft", "energy_above_hull_meV_per_atom": 0, "magnetic_order": "antiferromagnetic"}, "notes_on_the_results": {"notes": ["A separate calculation of its harmonic spectrum, by frozen waves, found no imaginary mode at its own wavevectors.", "The remaining notes are on the crystal's structure and ground state.", "Its volume ends 6% smaller than in the measured structure from which it began. The calculation leaves out thermal and zero-point expansion."]}, "run_times": {"this_property": ["r²SCAN+U+rVV10 relaxation in a fixed cell, 9 runs (10 atoms, 300 k-points, spin-polarised): from 15 s (1 step) to 67 s (5 steps) on 16 vCPUs, summing to 4.4 min.", "r²SCAN+U+rVV10 finite-difference Γ-point phonons with their ground state, 3 runs (10 atoms, 120 k-points, spin-polarised): 2.3 to 4.9 min each on 16 vCPUs, summing to 9.8 min.", "Together these used 3.8 vCPU-hours."]}}